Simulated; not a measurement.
{"formula": "KNdS2", "space_group": "R-3m", "property": "orbital make-up of the electronic states", "method": {"name": "r²SCAN+rVV10, with Löwdin's projections of the states", "program": "our DFT code", "known_error": "In our tests on 61 crystals, our DFT code and VASP agreed within 0.05 eV on a centre and 1 point on a share nine times in ten, but another choice of orbitals often changes a share by 10 to 60% of itself, and typically moves a centre by 0.1 eV, or by 0.3 for an early metal's d and 0.7 for a metal's p."}, "notes": ["Our DFT code projects the states on free atoms' orbitals, made orthogonal by Löwdin's method, and our own script averages over energy, so counts and shares are approximate.", "A shell's centre is the mean energy of the middle 80% of its filled states, over all its element's atoms, and its marks are the means around their 10% and 90% points. Its count includes its share of the bonds, so a formally empty shell has one too.", "Energies are from the valence-band top, and states are counted down to −17 eV. A shell may have gaps between its marks, so its centre is a mean and needn't be a level. Weight in a distant band can pull a mark far out, and the centre too.", "The shares of the highest filled and the lowest empty state are means over any states that are degenerate with them. Those within 0.3 eV can differ, since a flatter band nearby can outweigh that state.", "The rest of the states lies in shells that aren't named, such as most elements' outer s, or in no orbital, as between the atoms. Most metals' empty p shells aren't projected on, so their neighbours' counts and shares take in part of that weight.", "The d shell of Nd is wide enough to take in part of the neighbours' states, so its weight in the filled states can be too high.", "The remaining notes are on the crystal's structure and ground state.", "Nd is calculated as trivalent, with its 4f electrons held in the core, so their moment and levels are left out. Its PAW file is pslibrary's, regenerated with an added f projector that was set by agreement with VASP.", "The gap in r²SCAN+rVV10 is usually too narrow, but the 4f levels that are left out, above all Pr's and Tb's, can really lie inside a wide gap, and make the real one narrower still."], "caution": "The crystal's structure or ground state is in some doubt; see the notes after the results.", "values": {"filled_shells": {"K 3p": {"electrons_per_atom": 6.0, "centre_eV": -12.56, "lower_mark_eV": -12.7, "upper_mark_eV": -12.3}, "Nd 5d": {"electrons_per_atom": 1.8, "centre_eV": null, "lower_mark_eV": null, "upper_mark_eV": -1.0}, "S 3p": {"electrons_per_atom": 4.9, "centre_eV": -1.24, "lower_mark_eV": -2.2, "upper_mark_eV": -0.4}}, "shares_within_0.3_eV_of_the_valence_band_top_percent": {"S 3p": 96, "Nd 5d": 2, "the rest": 3}, "shares_within_0.3_eV_of_the_conduction_band_bottom_percent": {"Nd 5d": 76, "S 3p": 9, "the rest": 15}, "shares_of_the_highest_filled_state_percent": {"S 3p": 98, "the rest": 2}, "shares_of_the_lowest_empty_state_percent": {"Nd 5d": 77, "S 3p": 8, "the rest": 16}}, "structure": {"cell": {"a": 4.17, "c": 21.857}, "sites": [["K", "3a", 0, 0, 0], ["Nd", "3b", 0, 0, 0.5], ["S", "6c", 0, 0, 0.237]], "relaxed_in": "r²SCAN+rVV10", "starting_structure": "a measured one from the Crystallography Open Database"}, "ground_state": {"method": "r²SCAN+rVV10", "program": "our DFT code", "energy_above_hull_meV_per_atom": 0, "magnetic_order_without_4f_moments": "none"}, "notes_on_the_results": {"notes": ["Part of Nd 5d lies far down, among the s bands, which pull its lower mark down to −10.3 eV, and can pull its centre too, which comes out at −2.45 eV, so neither is given as a value.", "The highest energy at which K 3p holds most of the states is −12.41 eV, and the next band begins 0.90 eV above that.", "The remaining notes are on the crystal's structure and ground state.", "Learned potentials relaxed some other structures of this formula and put them higher, and DFT didn't calculate them, so one may still be lower."]}, "run_times": {"this_property": ["Our DFT code, r²SCAN+rVV10 single point with density of states (4 atoms, 7×7×7 k-mesh, 16×16×16 k-mesh for the density of states): 9 s on 16 vCPUs (AMD EPYC)."]}}